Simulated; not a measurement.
{"subject": "Diffusion of one Al adatom on bare NiAl(110)", "series": ["Adatoms on bare NiAl(110), in which the adatom changes", "Al adatoms on bare faces of compounds and semiconductors, in which the substrate changes"], "substrate": "The cell has Al₃₂Ni₃₂ and one adatom, in 11.43 × 9.90 Å at 125°, and is 21.6 Å high. The slab was cut from the bulk crystal, with 4 atomic layers. The lowest 2 are held at the bulk's places. Its lattice constants are r²SCAN+rVV10's. The clean slab was relaxed in each semilocal method, also from one random shake, which found nothing lower by over 0.02 eV.", "method": {"r²SCAN+rVV10": "Plane-wave PAW in the DFT code, with a cutoff of 510 eV (the middle of a smooth one), 3 × 3 k-points centred on Γ, Gaussian smearing of 0.15 eV extrapolated to zero, and a dipole correction. Sites and saddles were run without spin, unless a test of each found a lower magnetic state. Each site and saddle is converged to 0.03 eV/Å on DFT's own forces, and each saddle's DFT curvature along its path is negative or nearly zero, unless a doubt says otherwise. Forces had an SCF tolerance of 1e-6 eV an atom, which is looser than the default. Each energy had the default, and the program's search for lower electronic states.", "rev-vdW-DF2": "Converged in the same way in the same cell, with a cutoff of 420 eV. Its points began at r²SCAN+rVV10's, and it had no search of its own for other sites or paths.", "RPBE": "Converged in the same way in the same cell, with a cutoff of 420 eV. Its points began at r²SCAN+rVV10's, and it had no search of its own for other sites or paths.", "search": "The learned potential PET-OMat-S v1.0.0, corrected to this case's 14 r²SCAN+rVV10 points, proposed the structures. From 5 unlike places it found 2 sites and traced 2 paths between sites. Exchange with the surface's atoms isn't covered. Every energy here is DFT's, but which sites a saddle joins, and the stability of each point in other directions, rest on that corrected potential.", "left_out": "The energies have no zero-point or thermal part, and no spin–orbit coupling. The cell is neutral, and the surface has no defects but those named."}, "known_errors": ["Against 87 measured barriers on flat faces, mostly of metals, r²SCAN+rVV10's median error is 26% (0.08 eV), more often too high than too low, which misses our mark of 20%. Between cases that share an adatom or a substrate and differ by over 0.1 eV, it has the right order in 169 of 186 pairs, with a mean error of 47% of the mean difference. The measurements have errors too, and those of different laboratories sometimes differ severalfold. Only 9 of them aren't on metals (Ge(001), Si(001), TiO2(110), graphene), and there the median error is 31% (0.09 eV), or 26% in PBEsol.", "Against 26 measured adsorption energies of metal atoms, nearly all on metals, r²SCAN+rVV10's median error is 26% (0.53 eV; always guessing the measured median gives 15%), and it binds too strongly in 21. That misses our mark of 10%.", "A harder search from other starts, begun on another potential, was made for 19 random cases of this sort (4 slower ones, on the less symmetric faces above all, had not ended, and may do worse). It changed 1 of 18 barriers by over 0.03 eV (+0.12 eV), and 3 more had a value in only one of the searches. Rearranged structures are only met by chance, and it met one over 0.1 eV below the usual search's lowest in 4 of those cases. In one its lowest site was 0.1 eV (3%) lower.", "Thicker or wider slabs of this sort weren't tried with an adatom."], "meanings": "An adsorption energy is from the clean slab and the free atom, and is negative where the atom binds. A barrier for hopping is the highest saddle on the lowest route that was found from the adatom's lowest site to a copy of it, less that site's energy. A structure counts as rearranged, and not as a site, if an atom of the slab has left its place, or if the adatom lies over 2 Å below where it would touch the slab from above (by covalent radii).", "energies_eV": {"barrier for hopping, in the easiest direction": {"r²SCAN+rVV10": 0.385, "rev-vdW-DF2": 0.249, "RPBE": 0.241}, "barrier for hopping, in any other direction": {"r²SCAN+rVV10": 0.626, "rev-vdW-DF2": 0.566, "RPBE": 0.515}, "adsorption energy": {"r²SCAN+rVV10": -3.464, "rev-vdW-DF2": -3.139, "RPBE": -2.785}}, "agreement_between_methods": ["The barrier for hopping spans 0.144 eV among these 3 methods, or 49% of their mean size.", "The adsorption energy spans 0.679 eV among these 3 methods, or 22% of their mean size.", "They agree on the sign of each energy that more than one of them gives."], "rates_per_second": {"about": "At 25, 100, 250 and 400 °C, for crossing one copy of that saddle from the site that its barrier counts from, by transition-state theory with no tunnelling or recrossing. Every method takes r²SCAN+rVV10's prefactors, which treat the adatom alone, on a held slab, as a quantum harmonic oscillator. The prefactors haven't been checked against measurements, and an error of 0.1 eV in a barrier changes a rate 49-fold at 25 °C and 5.6-fold at 400 °C.", "hopping, in the easiest direction": {"prefactor": "4.1e12, 4.1e12, 4.1e12, 4.1e12 (assumed to be that for hopping in any other direction, so these rates may be tenfold off or more)", "r²SCAN+rVV10": "1.3e6, 2.6e7, 8.0e8, 5.3e9", "rev-vdW-DF2": "2.6e8, 1.8e9, 1.6e10, 5.6e10", "RPBE": "3.5e8, 2.3e9, 2.0e10, 6.4e10", "fastest_over_slowest": "2.7e2, 88, 24, 12"}, "hopping, in any other direction": {"prefactor": "4.1e12, 4.1e12, 4.1e12, 4.1e12 (from vibrations of 4.5, 5.0 and 7.7 THz at the site, and 6.2 and 7.0 THz across the saddle)", "r²SCAN+rVV10": "1.1e2, 1.4e4, 3.8e6, 8.4e7", "rev-vdW-DF2": "1.1e3, 9.3e4, 1.4e7, 2.4e8", "RPBE": "8.2e3, 4.6e5, 4.5e7, 5.7e8", "fastest_over_slowest": "75, 32, 12, 6.8"}}, "routes_in_r²SCAN+rVV10": {"barrier for hopping, in the easiest direction": "The route runs along [001]. On the corrected potential the route has 1 move, of 2.9 Å, and advances by (2.9, 0.0) Å.", "barrier for hopping, in any other direction": "The route runs across [001]. On the corrected potential the route has 2 moves, of 2.5 and 2.5 Å, and advances by (0.0, -4.0) Å."}, "sites_and_saddles_in_r²SCAN+rVV10": {"lowest site": {"nearest_neighbours_A": "2 Ni at 2.34, 2 Al at 2.76", "height_over_the_clean_slab's_outermost_atom_A": 1.74, "most_displaced_atom_of_the_slab": "Al, by 0.10 Å", "adatom's_Bader_charge_e": 0.82, "adatom's_Hirshfeld_moment_muB": 0.28, "cell's_moment_muB": 0.28, "change_in_the_work_function_eV": -0.28, "atoms_around_the_adatom_A": "Al 0.00 0.00 0.00; Ni 1.44 0.00 -1.84; Ni -1.44 0.00 -1.84; Al 0.00 2.10 -1.79; Al 0.00 -2.10 -1.79; Al 0.00 0.00 -3.80; Al 2.85 -2.03 -1.73; Al -2.85 -2.03 -1.73; Al 2.85 2.03 -1.73; Al -2.85 2.03 -1.73"}, "saddle of the hop in the easiest direction": {"energy_over_the_lowest_site_eV": 0.385, "nearest_neighbours_A": "1 Ni at 2.26", "height_over_the_clean_slab's_outermost_atom_A": 2.11, "most_displaced_atom_of_the_slab": "Ni, by 0.04 Å", "adatom's_Bader_charge_e": 0.72, "adatom's_Hirshfeld_moment_muB": 0.0, "change_in_the_work_function_eV": -0.19, "adatom's_rough_share_of_the_motion_along_the_path": 0.98, "atoms_around_the_adatom_A": "Al 0.00 0.00 0.00; Ni 0.00 0.00 -2.26; Al -1.42 -2.05 -2.13; Al -1.42 2.05 -2.13; Al 1.43 -2.05 -2.13; Al 1.43 2.05 -2.13; Ni -2.83 0.00 -2.28; Ni 2.84 0.00 -2.28"}, "saddle of the hop in another direction": {"energy_over_the_lowest_site_eV": 0.626, "nearest_neighbours_A": "1 Ni at 2.52, 2 Al at 2.55, 1 Ni at 2.75", "height_over_the_clean_slab's_outermost_atom_A": 1.8, "most_displaced_atom_of_the_slab": "Al, by 0.25 Å", "adatom's_Hirshfeld_moment_muB": 0.0, "change_in_the_work_function_eV": -0.28, "adatom's_rough_share_of_the_motion_along_the_path": 0.91, "atoms_around_the_adatom_A": "Al 0.00 0.00 0.00; Ni 0.00 -1.73 -1.84; Al -1.63 0.17 -1.95; Al 1.63 0.17 -1.95; Ni 0.00 2.04 -1.85; Ni 0.00 0.15 -3.89; Ni -2.92 -1.89 -1.99; Ni 2.92 -1.89 -1.99; Ni -2.93 2.21 -1.99; Ni 2.93 2.21 -1.99"}}, "clean_surface": {"work_function_eV": {"r²SCAN+rVV10": 4.87, "rev-vdW-DF2": 4.87, "RPBE": 4.61}, "top_layer's_d_band_centre_from_the_Fermi_level_eV": {"r²SCAN+rVV10": {"Ni": -1.64}}}, "free_atom": {"moment_muB": {"r²SCAN+rVV10": 1.0, "rev-vdW-DF2": 1.0, "RPBE": 1.0}}, "run_times": ["r²SCAN+rVV10 relaxation of a clean slab (64 atoms): 407 s on 16 vCPUs (AMD EPYC).", "search for sites and paths on the learned potential PET-OMat-S v1.0.0 (65 atoms): 56 s on 8 vCPUs (AMD EPYC).", "r²SCAN+rVV10 single points that steer the search in the DFT code, 3 runs (65 atoms): 53 to 122 s each on 16 vCPUs (AMD EPYC, Intel Xeon).", "search for sites and paths on the learned potential PET-OMat-S v1.0.0, corrected to the DFT points so far, 4 runs (65 atoms): 103 to 206 s each on 8 vCPUs (AMD EPYC).", "r²SCAN+rVV10 points that settle a minimum, and its search for lower states, in the DFT code, 2 runs (65 atoms): 482 to 497 s each on 16 vCPUs (AMD EPYC).", "r²SCAN+rVV10 points that settle a saddle, and its search for lower states, in the DFT code, 2 runs (65 atoms): 380 to 646 s each on 16 vCPUs (AMD EPYC).", "r²SCAN+rVV10 single point of a clean slab, with the search for lower states, in the DFT code (64 atoms): 502 s on 16 vCPUs (AMD EPYC).", "r²SCAN+rVV10 states of a free atom in the DFT code (1 atoms): 249 s on 8 vCPUs (AMD EPYC).", "r²SCAN+rVV10 single points for the adatom's vibrations in the DFT code, 3 runs (65 atoms): 115 to 665 s each on 16 vCPUs (AMD EPYC, Intel Xeon).", "rev-vdW-DF2 relaxation of a clean slab, 2 runs (64 atoms): 36 to 160 s each on 16 vCPUs (AMD EPYC).", "rev-vdW-DF2 single point of a clean slab, with the search for lower states, in the DFT code (64 atoms): 246 s on 16 vCPUs (Intel Xeon).", "rev-vdW-DF2 states of a free atom in the DFT code (1 atoms): 147 s on 8 vCPUs (AMD EPYC).", "rev-vdW-DF2 points that settle a minimum, and its search for lower states, in the DFT code (65 atoms): 218 s on 16 vCPUs (AMD EPYC).", "rev-vdW-DF2 points that settle a saddle, and its search for lower states, in the DFT code, 2 runs (65 atoms): 172 to 230 s each on 16 vCPUs (AMD EPYC).", "RPBE relaxation of a clean slab, 2 runs (64 atoms): 27 to 177 s each on 16 vCPUs (AMD EPYC).", "RPBE single point of a clean slab, with the search for lower states, in the DFT code (64 atoms): 148 s on 16 vCPUs (AMD EPYC).", "RPBE states of a free atom in the DFT code (1 atoms): 41 s on 8 vCPUs (AMD EPYC).", "RPBE points that settle a minimum, and its search for lower states, in the DFT code (65 atoms): 369 s on 16 vCPUs (Intel Xeon).", "RPBE points that settle a saddle, and its search for lower states, in the DFT code, 2 runs (65 atoms): 122 to 264 s each on 16 vCPUs (AMD EPYC, Intel Xeon)."]}